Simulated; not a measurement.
{"formula": "V2RhPt5", "space_group": "Pbam", "property": "plasma frequency and Fermi velocity", "method": {"name": "r²SCAN", "program": "The DFT code and BoltzTraP2 26.3.1", "known_error": "In our tests on 28 metals, its plasma frequencies missed the measured ones by 13% in the median and were mostly too high, most of all in the magnets Fe and FeSn, at 1.7 and 2.6 times the measured."}, "notes": ["BoltzTraP2 interpolated the bands from 15004 irreducible k-points. The sums over the Fermi surface are at 300 K, without spin–orbit coupling. The plasma frequency is Drude's, unscreened. All electrons are taken to have one mean free path λ, which isn't calculated. Correlations that make electrons heavier are left out.", "These are the figures of the magnetic order that is given, and can change much with that order.", "The remaining notes are on the crystal's structure and ground state.", "r²SCAN can give a metal moments that are too large, or that the real one lacks, and can choose the wrong order."], "values": {"plasma_frequency_eV": 3.79, "rms_fermi_velocity_1e5_m_per_s": 2.96, "resistivity_times_mean_free_path_1e-16_ohm_m2": 11.8, "lowest_plasma_frequency_eV": 3.64, "highest_plasma_frequency_eV": 3.95, "resistivity_times_mean_free_path_along_best_axis_1e-16_ohm_m2": 10.8, "resistivity_times_mean_free_path_along_worst_axis_1e-16_ohm_m2": 12.7, "spin_polarisation_of_current_percent": 11}, "structure": {"cell": {"a": 5.492, "b": 10.995, "c": 3.861}, "sites": [["V", "4g", 0.2415, 0.1228, 0], ["Rh", "2b", 0, 0, 0.5], ["Pt", "2d", 0, 0.5, 0.5], ["Pt", "4g", 0.2509, 0.8767, 0], ["Pt", "4h", 0.0025, 0.7514, 0.5]], "relaxed_in": "r²SCAN", "starting_structure": "a calculated one from the Alexandria database"}, "ground_state": {"method": "r²SCAN", "program": "dft", "energy_above_hull_meV_per_atom": 0, "magnetic_order": "ferrimagnetic"}, "notes_on_the_results": {"notes": ["The plasma frequency is 3.95 eV along a, 3.75 along c and 3.64 along b, with a root mean square of 3.79.", "The resistivity times λ is 10.8 × 10⁻¹⁶ Ω m² along a, 12.0 along c and 12.7 along b, with a harmonic mean of 11.8.", "The mean plasma frequency is 2.82 eV for the majority spin and 2.52 eV for the minority spin, which add in squares. In these sums the two spins have 0.71 and 0.20 states per eV and atom, with root-mean-square velocities of 2.50 and 4.17 × 10⁵ m/s. With one relaxation time, the current's spin polarisation is 11%, in favour of the majority spin."]}, "run_times": {"this_property": ["r²SCAN single point with band energies, 101 runs (16 atoms, 420 k-points, spin-polarised): from 32 s (bands at 300 k-points) to 2.6 min (bands at 306 k-points) on 16 vCPUs, summing to 2.0 h.", "BoltzTraP2, band interpolation and Boltzmann transport, 5 runs (16 atoms): from 9 s (29 bands, 64 irreducible k-points) to 94 s (29 bands, 2,699 irreducible k-points) on 4 vCPUs (AMD EPYC), summing to 2.5 min.", "BoltzTraP2, band interpolation and Boltzmann transport, 2 runs (16 atoms, 29 bands): 3.8 min (7,344 irreducible k-points) and 13 min (15,004 irreducible k-points) on 32 vCPUs.", "Together these used 42 vCPU-hours."]}}